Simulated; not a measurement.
{"formula": "Cu3Al", "space_group": "Pmmm", "property": "Bader charges", "method": {"name": "r²SCAN, with Bader's analysis of the density", "program": "our DFT code", "known_error": "In our tests on over 100 crystals, our DFT code's and VASP's mean charges of an element differed by 0.01 e in the median, and by about 0.3 e at most, in perchlorates, where our DFT code's match a calculation with all the electrons."}, "notes": ["Sites are numbered by element in the order of the structure's list, and are given only where an element's atoms differ by 0.05 e or more.", "A Bader charge is not an oxidation state: in a salt it's usually smaller, and in an alloy it also counts how the atoms share the space.", "Our own script averages the atoms' charges, and gives any maximum of the density on a bond between two like atoms of a non-metal or metalloid to those atoms.", "Electrons between the atoms, as in an electride, count as an atom's unless the density has a maximum there."], "caution": "The crystal's structure or ground state is in some doubt; see the notes after the results.", "structure": {"cell": {"a": 2.763, "b": 3.294, "c": 5.334}, "sites": [["Cu", "1a", 0, 0, 0], ["Cu", "2t", 0.5, 0.5, 0.2447], ["Al", "1c", 0, 0, 0.5]], "relaxed_in": "r²SCAN", "starting_structure": "a calculated one from the Alexandria database"}, "values": {"mean_charges_e": {"Cu": -0.5, "Al": 1.51}, "charges_of_unlike_sites_e": {"Cu1": -0.18, "Cu2": -0.67}, "mean_basin_volumes_Å3": {"Cu": 13.6, "Al": 7.6}}, "ground_state": {"method": "r²SCAN", "program": "our DFT code", "energy_above_hull_meV_per_atom": 52, "magnetic_order": "none"}, "notes_on_the_results": {"notes": ["The remaining notes are on the crystal's structure and ground state.", "The crystal's relaxation moved far from the starting structure.", "The crystal's relaxation began in space group P2/m with 4 atoms in the primitive cell, and ended within 0.03 Å of the higher symmetry of space group Pmmm.", "The crystal lies 52 meV per atom above another structure of this formula, one from the Materials Project in space group Pmmn."]}, "run_times": {"this_property": ["Our DFT code, r²SCAN single point with Bader charges (4 atoms, 4,212 k-points): 18 s on 4 vCPUs (AMD EPYC)."]}}